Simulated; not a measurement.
{"formula": "NbCl4", "space_group": "C2/m", "property": "band gap under pressure", "method": {"name": "r²SCAN+rVV10, from cells of slightly less and more volume with the shape and atoms relaxed, at 0 K", "program": "dft", "known_error": "In our tests of r²SCAN on nine mostly stiff crystals without moments, the gap's dE/d ln V was on average 1.0 eV from the measured one and its dE/dP 7 meV per GPa, though a soft crystal's error per GPa can be many times that."}, "notes": ["Its molecules, chains or layers are only weakly bound to one another, so the modulus, and any slope per GPa, is rough.", "The remaining notes are on the crystal's structure and ground state.", "The gap of a halide in r²SCAN+rVV10 is typically 25 to 35% too narrow, by our tests."], "caution": "Some of these results are doubtful; see the notes after them.", "structure": {"cell": {"a": 11.724, "b": 6.801, "c": 8.185, "beta": 131.88}, "sites": [["Nb", "4g", 0, 0.2194, 0], ["Cl", "4i", 0.2175, 0, 0.1807], ["Cl", "4i", 0.3099, 0, 0.8416], ["Cl", "8j", 0.0308, 0.2448, 0.3087]], "relaxed_in": "r²SCAN+rVV10", "starting_structure": "a measured one from the Crystallography Open Database"}, "values": {"gap_slope_with_pressure_meV_per_GPa": -39.2, "gap_slope_with_log_volume_eV": 0.65, "least_direct_gap_slope_with_log_volume_eV": 0.46, "hydrostatic_bulk_modulus_GPa": 16.6}, "ground_state": {"method": "r²SCAN+rVV10", "program": "dft", "energy_above_hull_meV_per_atom": 0, "band_gap_eV": 1.23, "magnetic_order": "none"}, "notes_on_the_results": {"notes": ["With 2% less and more volume (steps of 0.02 in ln V), and the shape and atoms relaxed, the pressure changes by +0.36 and −0.30 GPa, which is a bulk modulus of 16.6 GPa. Each 1% of volume changes a by 0.48%, b by 0.10% and c by 0.33%, and the angles too.", "The r²SCAN+rVV10 gap changes by −13 meV when squeezed and by +13 meV when stretched, so dE/d ln V is 0.65 eV and dE/dP is −39.2 meV per GPa.", "The least direct gap changes by −9 meV when squeezed and by +9 meV when stretched, so its dE/d ln V is 0.46 eV and its dE/dP is −27.9 meV per GPa.", "A slope of under 1 eV in the volume is within the method's error, so even its sign is unsure."]}, "run_times": {"this_property": ["r²SCAN+rVV10 relaxation in a fixed cell, 9 runs (10 atoms, 180 k-points): from 8 s (1 step) to 25 s (6 steps) on 16 vCPUs (AMD EPYC), summing to 2.3 min.", "r²SCAN+rVV10 single point with band energies, 3 runs (10 atoms, 45 k-points): from 6 s (bands at 61 k-points) to 9 s (bands at 53 k-points) on 16 vCPUs (AMD EPYC), summing to 23 s.", "Together these used 43 vCPU-minutes."]}}